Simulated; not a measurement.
{"what": "The passage of one Y atom through monolayer h-BN with a four-atom hole (one N and its three neighbours).", "series": ["Metals through monolayer h-BN with a four-atom hole (one N and its three neighbours) (the metal changes)", "Y through openings in monolayer h-BN (the opening changes)"], "method": "Plane-wave PAW DFT in our DFT code, with a smooth cutoff about 510 eV, Gaussian smearing of 0.01 eV, a dipole correction and a search for lower electronic states at each minimum and top. Structures, and every value that names no other method, are from r²SCAN+rVV10 on Γ alone, at its own lattice constant. The values of HSE06+rVV10, rev-vdW-DF2, RPBE are single points at those structures, and not their own minima or saddles. HSE06's rVV10 has our DFT code's own fitted damping. RPBE has no dispersion. The periodic cell is neutral, with one guest, and the sheet free-standing, with no substrate, metal film or field. Energies are static, with no zero-point or thermal terms, and with collinear spin and no spin–orbit coupling.", "search": "The learned potential PET-MAD-S 1.6 proposed the structures: it dropped the atom on up to ten spots of each face (or of one, where they're alike) and put it at 16 random places in the sheet, all within 3.1 Å of the defect's middle. The minima and tops given here were then relaxed in r²SCAN+rVV10, with every atom free and the cell fixed, the tops by a climbing elastic band. The atom was also dropped into the widest channel in r²SCAN+rVV10 itself. The path is the lowest over all those hops, which may be joined through copies by symmetry. Hops that looked far lower than the highest weren't climbed. No path was tried on which the atom stays behind in place of one of the sheet's, so a lower route may exist.", "lab_check": "The barriers are unchecked, as we found no measured one for a metal's passage through a known opening. Against related measurements, mostly on supported sheets or bulk crystals, r²SCAN+rVV10 missed two of our marks. Taking a top under the free atom's energy plus 0.3 eV as passable, it gave 4 of 5 reported outcomes (3 of them inferred with DFT's help), but not the only one that was blocked, Au at bilayer silica. For K on graphene it gave a binding 46% (0.46 eV) stronger, and a height just over 7% lower, than those on graphite, against marks of 25% and 7%. It met our marks on 6 bond lengths in graphene's holes (1.2% off on average; 4 are EXAFS fits of N-doped carbon powders) and on adatoms' sites and magnetism (5 of 6 right, but not Co's site).", "known_errors": "The search can miss a lower path or minimum. A second one, with other random starts and twice the effort, moved 5 of 58 random cases' barriers by over 0.1 eV: one down by 0.4 eV (53%), and four up by 8 to 14%. Another learned potential led DFT to a barrier over 0.1 eV lower in 2 of 27 (by 4 to 5%), and to such a deeper minimum in 1 of 28 (by 7% of its binding). Cells about twice as large moved 10 barriers by 0.05 eV on average (1.5% of their mean, but 45% of the smallest), and their binding energies by up to 7%, though the cases that depend most on the k-mesh weren't among them. In 4 cases VASP, on the same structures, differed by up to 0.02 eV in the barrier (at most 8%) and up to 0.13 eV in the binding energy (29% of that one).", "definitions": "A minimum counts if the guest has pulled none of the sheet's atoms from its place and lies within 3.9 Å of the defect's axis, or else only where no other was found. A landing is the lowest such one that an atom dropped from that side relaxed into, which can lie within the sheet, or at which the proposed paths stopped at over 0.5 Å from the middle on that side, if the way from there has the same top. A barrier is the path's top over that landing, so it leaves out the energy to get away again afterwards. The binding energy is the free atom's and the empty sheet's, less that of the deepest minimum that counts, which needn't lie on the path. A height is over the sheet's middle plane, as that lies about the atom. The solid metal is hcp Y.", "empty_sheet": {"cell": "B33N35", "unstrained_lattice_constant_A": 2.499, "faces_are_alike": true, "widest_straight_channel_radius_to_the_nuclei_A": 2.3, "buckling_A": 0.0, "cell_moment_muB": {"r²SCAN+rVV10": 0.0, "HSE06+rVV10": 0.0, "rev-vdW-DF2": 0.0, "RPBE": 0.0}, "highest_filled_and_lowest_empty_level_from_the_upper_vacuum_eV": {"r²SCAN+rVV10": [-5.93, -3.62], "HSE06+rVV10": [-6.51, -3.04]}, "about": "This is the lowest form that was found from starts near the plain cut. One whose atoms have hopped to other sites could be lower.", "largest_move_as_the_opening_relaxed_A": 0.48}, "free_atom_moment_muB": {"r²SCAN+rVV10": 1.0, "HSE06+rVV10": 1.0, "rev-vdW-DF2": 1.0, "RPBE": 1.0}, "outcome": "A negative barrier means that those single points put the top's structure under the landing's, so that they show no barrier at that structure. In r²SCAN+rVV10 the opening holds the atom 12.7 eV more tightly than the perfect sheet does, so getting away costs more than passing.", "energies": {"barrier_from_above_eV": {"r²SCAN+rVV10": 0.01, "HSE06+rVV10": -0.01, "rev-vdW-DF2": 0.0, "RPBE": -0.02}, "binding_energy_eV": {"r²SCAN+rVV10": 13.32, "HSE06+rVV10": 12.94, "rev-vdW-DF2": 12.03, "RPBE": 11.03}, "top_over_the_free_atom_eV": {"r²SCAN+rVV10": -13.32, "HSE06+rVV10": -12.95, "rev-vdW-DF2": -12.02, "RPBE": -11.05}, "deepest_minimum_over_the_solid_metal_eV": {"r²SCAN+rVV10": -8.99}, "top_over_the_solid_metal_eV": {"r²SCAN+rVV10": -8.98}, "deepest_minimum_over_an_adatom_on_the_perfect_sheet_eV": {"r²SCAN+rVV10": -12.71, "HSE06+rVV10": -12.42, "rev-vdW-DF2": -11.45, "RPBE": -11.08}, "top_over_an_adatom_on_the_perfect_sheet_eV": {"r²SCAN+rVV10": -12.7, "HSE06+rVV10": -12.42, "rev-vdW-DF2": -11.45, "RPBE": -11.11}}, "agreement": {"barrier_from_above": "The 4 functionals span 0.03 eV, and differ in sign.", "binding_energy": "The 4 functionals span 2.29 eV (17% of r²SCAN+rVV10's value), and agree on the sign.", "top_over_the_free_atom": "The 4 functionals span 2.27 eV (17% of r²SCAN+rVV10's value), and agree on the sign."}, "landing_from_above": {"height_A": 0.04, "nearest_neighbours_A": {"N": [2.29, 2.3, 2.52, 2.53, 2.67, 2.68], "B": [2.79, 2.8]}, "guest_hirshfeld_moment_muB": 0.03, "guest_bader_charge_e": 2.23, "largest_move_of_a_sheet_atom_A": 0.5, "cell_moment_muB": {"r²SCAN+rVV10": 3.0, "HSE06+rVV10": 3.0, "rev-vdW-DF2": 3.0, "RPBE": 3.0}, "highest_filled_and_lowest_empty_level_from_the_upper_vacuum_eV": {"r²SCAN+rVV10": [-5.9, -5.41], "HSE06+rVV10": [-6.38, -5.47]}}, "top_of_the_path": {"height_A": 0.05, "nearest_neighbours_A": {"N": [2.37, 2.4, 2.48, 2.54, 2.57, 2.61], "B": [2.82, 2.83]}, "guest_hirshfeld_moment_muB": 0.04, "guest_bader_charge_e": 2.23, "largest_move_of_a_sheet_atom_A": 0.54, "cell_moment_muB": {"r²SCAN+rVV10": 3.0, "HSE06+rVV10": 3.0, "rev-vdW-DF2": 3.0, "RPBE": 3.0}, "highest_filled_and_lowest_empty_level_from_the_upper_vacuum_eV": {"r²SCAN+rVV10": [-5.8, -5.32], "HSE06+rVV10": [-6.31, -5.28]}, "energy_of_bending_the_sheet_alone_eV": 1.0}, "path": {"about": "From above to below, in r²SCAN+rVV10. Energies count from the landing from above, and the images' include the smearing's entropy.", "steps": [{"minimum_eV": 0.0, "height_A": 0.04, "nearest_neighbours_A": {"N": [2.29, 2.3, 2.52, 2.53, 2.67, 2.68], "B": [2.79, 2.8]}}, {"hop": "climbed", "top_eV": 0.01, "images_height_A": [0.04, 0.05, 0.0, -0.03, -0.04], "images_eV": [0.0, 0.01, 0.0, 0.0, 0.0], "images_cell_moment_muB": [3.0, 3.0, 3.0, 3.0, 3.0]}, {"minimum_eV": 0.0, "height_A": -0.04, "nearest_neighbours_A": {"N": [2.29, 2.3, 2.52, 2.53, 2.67, 2.68], "B": [2.79, 2.8]}}], "crosses_this_far_from_the_axis_A": 0.1}, "structures": {"about": "Cartesian positions in Å, from r²SCAN+rVV10, of the guest and of 24 of the sheet's atoms about its way.", "cell": [[14.996, 0.0, 0.0], [-7.498, 12.987, 0.0], [0.0, 0.0, 14.0]], "empty": ["B -2.51 2.80 0.00", "N -1.40 1.83 0.00", "B 1.17 -3.57 0.00", "N 2.45 -4.28 0.00", "N 0.89 -2.13 0.00", "N 2.29 0.29 0.00", "B 0.00 2.41 0.00", "N 1.40 1.83 0.00", "N 0.00 4.07 0.00", "B 2.09 -1.20 0.00", "N 3.52 -2.03 0.00", "B 3.68 0.77 0.00", "B 2.51 2.80 0.00", "N 3.78 2.18 0.00", "N -4.93 0.02 0.00", "N -2.45 -4.28 0.00", "N -3.52 -2.03 0.00", "B -3.68 0.77 0.00", "N -2.29 0.29 0.00", "N -3.78 2.18 0.00", "B -1.17 -3.57 0.00", "N 0.00 -4.37 0.00", "B -2.09 -1.20 0.00", "N -0.89 -2.12 0.00"], "landing_from_above": ["Y 0.00 -0.21 0.07", "B -2.49 2.84 0.12", "N -1.25 2.14 0.34", "B 1.25 -3.55 0.17", "N 2.50 -4.31 0.11", "N 1.29 -2.11 0.17", "N 2.48 -0.02 -0.34", "B 0.00 2.83 0.24", "N 1.25 2.14 0.33", "N 0.00 4.31 0.18", "B 2.51 -1.44 -0.10", "N 3.77 -2.17 -0.13", "B 3.71 0.72 -0.24", "B 2.49 2.84 0.12", "N 3.74 2.16 -0.08", "N -4.99 0.00 -0.26", "N -2.50 -4.31 0.12", "N -3.77 -2.17 -0.12", "B -3.71 0.72 -0.23", "N -2.48 -0.02 -0.33", "N -3.74 2.16 -0.08", "B -1.25 -3.55 0.18", "N 0.00 -4.29 0.19", "B -2.51 -1.44 -0.08", "N -1.29 -2.11 0.19"], "top_of_the_path": ["Y -0.01 -0.11 0.08", "B -2.49 2.85 0.14", "N -1.25 2.16 0.38", "B 1.24 -3.54 0.13", "N 2.49 -4.31 0.09", "N 1.26 -2.11 0.11", "N 2.49 -0.01 -0.40", "B 0.01 2.84 0.26", "N 1.24 2.12 0.32", "N 0.00 4.31 0.20", "B 2.48 -1.43 -0.14", "N 3.76 -2.16 -0.15", "B 3.71 0.72 -0.26", "B 2.48 2.83 0.12", "N 3.74 2.15 -0.08", "N -4.97 0.00 -0.27", "N -2.50 -4.32 0.16", "N -3.76 -2.17 -0.10", "B -3.69 0.71 -0.25", "N -2.45 -0.01 -0.35", "N -3.73 2.15 -0.10", "B -1.25 -3.56 0.21", "N 0.00 -4.30 0.18", "B -2.49 -1.43 -0.08", "N -1.29 -2.12 0.27"]}, "run_times": ["relaxation with r²SCAN+rVV10 in our DFT code (2 atoms): 4 s on 8 vCPUs (AMD EPYC).", "starting structures, relaxed by the learned potential PET-MAD-S 1.6 (68 atoms): 63 s on 4 vCPUs (AMD EPYC).", "r²SCAN+rVV10 relaxations in our DFT code, with searches for lower electronic states, 21 runs (68 to 69 atoms): 26 to 330 s each on 16 vCPUs (AMD EPYC, Intel Xeon).", "a search for resting places and paths, by the learned potential PET-MAD-S 1.6 (69 atoms): 262 s on 8 vCPUs (AMD EPYC).", "r²SCAN+rVV10 climbing elastic band in our DFT code, with a search for lower electronic states at its top (69 atoms): 1,106 s on 16 vCPUs (Intel Xeon).", "single points in our DFT code, with searches for lower electronic states, by r²SCAN+rVV10, rev-vdW-DF2, RPBE, 4 runs (1 to 69 atoms): 54 to 295 s each on 16 vCPUs (AMD EPYC, Intel Xeon).", "HSE06+rVV10 single point in our DFT code, started from r²SCAN+rVV10's, with searches for lower electronic states, 2 runs (69 atoms): 848 to 2,311 s each on 16 vCPUs (AMD EPYC 9755, Intel Xeon).", "single points in our DFT code, with searches for lower electronic states, by r²SCAN+rVV10 (68 atoms): 478 s on 16 vCPUs (Intel Xeon).", "HSE06+rVV10 single point in our DFT code, started from r²SCAN+rVV10's, with searches for lower electronic states, 2 runs (1 to 68 atoms): 16 to 21 s each on one H200.", "r²SCAN+rVV10 relaxation of the solid metal in our DFT code (2 atoms): 53 s on 8 vCPUs (AMD EPYC)."]}